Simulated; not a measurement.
{"formula": "ScSe", "space_group": "P-6m2", "property": "electric field gradients and quadrupole couplings", "method": {"name": "r²SCAN", "program": "dft", "known_error": "In our tests on 74 crystals, none a known magnet or with a U, 83 quadrupole couplings lay typically 10% from the measured ones, but small ones can be far off, and in four salts with nearly degenerate d orbitals Fe's Mössbauer splittings were mostly 1.6 to 3 times too large."}, "notes": ["The gradients are for atoms at rest. Vzz is the tensor's principal value of largest size. A coupling is the size of eQVzz/h, for the isotope's tabulated quadrupole moment Q (Stone, IAEA, INDC(NDS)-0833, 2021).", "The gradients are those of the magnetic state, whose order, uneven filling of the orbitals or slight distortion can give a site a gradient or an asymmetry that the structure's symmetry forbids. Where it makes a site's atoms differ, the largest is given. An NQR line leaves out the hyperfine field of that order, which would split it.", "The remaining notes are on the crystal's structure and ground state.", "r²SCAN can give a metal moments that are too large, or that the real one lacks, and can choose the wrong order."], "caution": "Some of these results are doubtful; see the notes after them.", "values": {"sites": {"Sc": {"Vzz_1e21_V_per_m2": -1.02, "asymmetry": 0.0, "Vzz_axis": "along c", "isotope": "45Sc", "quadrupole_coupling_size_MHz": 5.43, "highest_NQR_line_MHz": 1.16}, "Se": {"Vzz_1e21_V_per_m2": 2.55, "asymmetry": 0.0}}}, "structure": {"cell": {"a": 3.668, "c": 3.56}, "sites": [["Sc", "1a", 0, 0, 0], ["Se", "1d", "1/3", "2/3", 0.5]], "relaxed_in": "r²SCAN", "starting_structure": "a calculated one from the Alexandria database"}, "ground_state": {"method": "r²SCAN", "program": "dft", "energy_above_hull_meV_per_atom": 62, "magnetic_order": "ferromagnetic"}, "notes_on_the_results": {"notes": ["At Se, a coarser mesh of k-points may change the gradient by up to a quarter, or by 0.04 × 10²¹ V/m² where it is small.", "The remaining notes are on the crystal's structure and ground state.", "The crystal lies 62 meV per atom above another structure of this formula, one built by analogy with a form of ScTe, in space group P6_3/mmc.", "Another structure of this formula, a measured one (COD 1537916) in space group Fm-3m, lies 29 meV per atom below the crystal."]}, "run_times": {"this_property": ["r²SCAN single point with electric field gradients (2 atoms, 27,900 k-points, spin-polarised): 28 s on 16 vCPUs (Intel Xeon).", "r²SCAN single point with electric field gradients (2 atoms, 11,132 k-points, spin-polarised): 50 s on 4 vCPUs (Intel Xeon).", "Together these used 11 vCPU-minutes."]}}